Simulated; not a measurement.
{"formula": "Ca2AlRuO6", "space_group": "P4/mmm", "property": "relaxed structure and formation energy", "method": {"name": "r²SCAN", "program": "dft", "known_error": "On oxides and halides in our tests, it missed measured formation enthalpies by 0.07 eV per atom and volumes by 1% on average. Its competing phases and elements may have used any of our builds. Put on one zero, their energies agreed within 0.13 meV per atom in nine of ten, but about one magnetic run in fifty ended in another state."}, "notes": ["A learned potential took the relaxation's first steps, and DFT finished it. No distortion of lower symmetry was looked for, except any that an order of spins or orbitals brings, so the crystal may be unstable against one.", "The hull is built from a list of measured and predicted phases of these elements, in the same method. Most of those were relaxed by a learned potential and then loosely by DFT, which in a few left the potential's cell as it was.", "In our tests the cohesive energies of 22 transition metals missed by 0.4 eV per atom on average, and a compound carries its elements' errors in proportion.", "A label such as O1 counts that element's sites, in the structure's order.", "The formation energy is relative to fcc Ca, fcc Al, hcp Ru and O₂ molecules.", "Our list of phases has no other structure of this formula, so none was compared.", "Its gap is called direct or indirect in the zone of the magnetic cell, which is twice as large as the crystal's primitive cell and folds its bands.", "The calculation leaves out spin–orbit coupling, which is strong on Ru, and can change or remove the moments, and with them the order and any gap.", "r²SCAN can choose the wrong magnetic order, or give one to a crystal that really has none."], "caution": "Some of these results are doubtful; see the notes after them.", "structure": {"cell": {"a": 5.359, "c": 3.788}, "sites": [["Ca", "2e", 0, 0.5, 0.5], ["Al", "1a", 0, 0, 0], ["Ru", "1c", 0.5, 0.5, 0], ["O", "1b", 0, 0, 0.5], ["O", "1d", 0.5, 0.5, 0.5], ["O", "4j", 0.2479, 0.2479, 0]], "relaxed_in": "r²SCAN", "before_relaxation": {"source": "a calculated one from the Alexandria database", "space_group": "P4/mmm", "cell": {"a": 5.432, "c": 3.792}, "sites": [["Ca", "2e", 0, 0.5, 0.5], ["Al", "1a", 0, 0, 0], ["Ru", "1c", 0.5, 0.5, 0], ["O", "1b", 0, 0, 0.5], ["O", "1d", 0.5, 0.5, 0.5], ["O", "4j", 0.2459, 0.2459, 0]]}}, "values": {"formation_energy_eV_per_atom": -2.537, "energy_above_hull_meV_per_atom": 60, "cohesive_energy_eV_per_atom": 5.65, "band_gap_eV": 1.14, "gap_is_direct": true, "least_direct_gap_eV": 1.14, "density_g_per_cm3": 4.64, "volume_Å3_per_atom": 10.88, "magnetic_order": "antiferromagnetic", "kind_of_order_is_decided_in_this_method": true, "net_moment_μB_per_formula_unit": 0.0, "dimensions_of_bonding": 3, "is_polar": false, "nearest_neighbours_Å": {"Al–O": 1.88, "Ru–O": 1.89, "Ca–O": 2.68}, "neighbours": {"Ca": "12 O at 2.68 Å [CaO₁₂ cuboctahedron]", "Al": "6 O (4 at 1.88 and 2 at 1.89 Å) [AlO₆ octahedron]", "Ru": "6 O (2 at 1.89 and 4 at 1.91 Å) [RuO₆ octahedron]", "O1": "2 Al at 1.89 Å (180° apart) and 4 Ca at 2.68 Å", "O2": "2 Ru at 1.89 Å (180° apart) and 4 Ca at 2.68 Å", "O3": "1 Al at 1.88 Å, 1 Ru at 1.91 Å (Al–O–Ru 180°) and 4 Ca at 2.68 Å"}, "shortest_distances_of_other_pairs_Å": {"Ca–Al": 3.28, "Ca–Ru": 3.28, "Ca–Ca": 3.79, "Al–Al": 3.79, "Ru–Ru": 3.79, "Al–Ru": 3.79}, "lowest_mixture_of_other_formulas": [{"formula": "Ca4Ru2O9", "space_group": "P2_1/c", "share_of_atoms": 0.75, "formation_energy_eV_per_atom": -2.36, "structure_is_by_analogy": true}, {"formula": "Al2O3", "space_group": "R-3c", "share_of_atoms": 0.25, "formation_energy_eV_per_atom": -3.308, "structure_is_from": "the Materials Project"}], "energy_above_that_mixture_meV_per_atom": 60}, "notes_on_the_results": {"notes": ["Through its 12 O, Ca shares faces with 6 Ca, 4 Al and 4 Ru, and corners with 12 Ca. Through its 6 O, Al shares faces with 8 Ca, and corners with 2 Al (Al–O–Al 180°) and 4 Ru. Through its 6 O, Ru shares faces with 8 Ca, and corners with 4 Al and 2 Ru (Ru–O–Ru 180°).", "Without a U, the gap in r²SCAN of a compound with moments on an open d shell can be several times too narrow."]}, "run_times": {"relaxation_and_ground_state": ["The learned potential PET-MAD, first guess at the structure, which DFT may not use (10 atoms): 18 s on 4 vCPUs (Intel Xeon).", "r²SCAN single point, 13 runs: from 4 s (10 atoms, 160 k-points, light settings) to 24 s (10 atoms, 90 k-points, spin-polarised) on 4 vCPUs, summing to 2.8 min.", "r²SCAN single point (20 atoms, 192 k-points, spin-polarised): 7 s on 16 vCPUs (AMD EPYC).", "r²SCAN relaxation, 2 runs (spin-polarised): 10 s (10 atoms, 350 k-points, 6 steps) and 18 s (20 atoms, 45 k-points, 5 steps) on 16 vCPUs.", "r²SCAN single point with band energies, 2 runs (20 atoms, 192 k-points, spin-polarised): 8 s (bands at 5 k-points) and 11 s (bands at 38 k-points) on 16 vCPUs.", "Together these used 27 vCPU-minutes."]}}